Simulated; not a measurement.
{"formula": "HfAl2Si", "space_group": "Cmcm", "property": "orbital make-up of the electronic states", "method": {"name": "r²SCAN, with Löwdin's projections of the states", "program": "our DFT code", "known_error": "In our tests on 61 crystals, our DFT code and VASP agreed within 0.05 eV on a centre and 1 point on a share nine times in ten, but another choice of orbitals often changes a share by 10 to 60% of itself, and typically moves a centre by 0.1 eV, or by 0.3 for an early metal's d and 0.7 for a metal's p."}, "notes": ["Our DFT code projects the states on free atoms' orbitals, made orthogonal by Löwdin's method, and our own script averages over energy, so counts and shares are approximate.", "A shell's centre is the mean energy of the middle 80% of its filled states, over all its element's atoms, and its marks are the means around their 10% and 90% points. Its count includes its share of the bonds, so a formally empty shell has one too.", "Energies are from the Fermi level, and states are counted down to −17 eV. A shell may have gaps between its marks, so its centre is a mean and needn't be a level. Weight in a distant band can pull a mark far out, and the centre too.", "Densities of states are of both spins, and are converged to about 5%, except beside narrow peaks and in dips. Those at the Fermi level are averaged over about 0.1 eV, so beside a steep edge they take in its tail.", "The rest of the states lies in shells that aren't named, such as most elements' outer s, or in no orbital, as between the atoms. Most metals' empty p shells aren't projected on, so their neighbours' counts and shares take in part of that weight.", "These states are calculated without spin–orbit coupling, which would split Hf 5d."], "values": {"filled_shells": {"Hf 5d": {"electrons_per_atom": 3.4, "centre_eV": -2.58, "lower_mark_eV": -6.9, "upper_mark_eV": -0.7}, "Al 3p": {"electrons_per_atom": 2.1, "centre_eV": -4.52, "lower_mark_eV": -10.0, "upper_mark_eV": -1.2}, "Si 3p": {"electrons_per_atom": 2.9, "centre_eV": -4.63, "lower_mark_eV": -8.0, "upper_mark_eV": -1.8}}, "states_at_the_fermi_level_per_eV_per_atom": 0.29, "mean_states_per_eV_per_atom_in_ranges_from_the_fermi_level": {"−1.5 to 0 eV": 0.44, "−0.3 to 0 eV": 0.28, "0 to 0.3 eV": 0.26, "0 to 1.5 eV": 0.39}, "shares_at_the_fermi_level_percent": {"Hf 5d": 39, "Al 3p": 22, "Si 3p": 16, "the rest": 23}, "states_at_the_fermi_level_per_eV_per_atom_of_its_element": {"Hf 5d": 0.44, "Al 3p": 0.13, "Si 3p": 0.18}}, "structure": {"cell": {"a": 3.747, "b": 9.376, "c": 7.433}, "sites": [["Hf", "4c", 0, 0.0584, 0.25], ["Al", "8f", 0, 0.3661, 0.0526], ["Si", "4c", 0, 0.7665, 0.25]], "relaxed_in": "r²SCAN", "starting_structure": "a calculated one from the Alexandria database"}, "ground_state": {"method": "r²SCAN", "program": "our DFT code", "energy_above_hull_meV_per_atom": 85, "magnetic_order": "none"}, "notes_on_the_results": {"notes": ["Within 1.5 eV of the Fermi level the density of states, per eV and atom and averaged over about 0.1 eV, is highest (0.92) at −1.35 eV. It stays above half of that from −2.08 to −0.98 eV, which reaches beyond those 1.5 eV. Within 1.5 eV of the Fermi level it is lowest (0.19) at −0.50 eV."]}, "run_times": {"this_property": ["Our DFT code, r²SCAN single point with density of states (8 atoms, 500 k-points, 3,249-point k-mesh for the density of states): 18 s on 16 vCPUs (AMD EPYC)."]}}